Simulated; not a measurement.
{"formula": "MnTi3V2(PO4)6", "space_group": "R3", "property": "relaxed structure and formation energy", "method": {"name": "r²SCAN+U (U = 1.7 eV on Mn, 1.4 eV on Ti and 1 eV on V)", "program": "dft", "known_error": "On oxides and halides with a U in our tests, it missed measured formation enthalpies by 0.03 eV per atom and volumes by 1% on average. Its competing phases and elements may have used one too. Put on one zero, their energies agreed within 0.13 meV per atom in nine of ten, but about one magnetic run in fifty ended in another state."}, "notes": ["A learned potential took the relaxation's first steps, and DFT finished it. No distortion of lower symmetry was looked for, except any that an order of spins or orbitals brings, so the crystal may be unstable against one.", "The hull is built from a list of measured and predicted phases of these elements, in the same method. Most of those were relaxed by a learned potential and then loosely by DFT, which in a few left the potential's cell as it was.", "The energies of the metals with a U, and of O₂, F₂ and Cl₂, each have a shift that is fitted to measured formation enthalpies.", "A label such as Ti1 counts that element's sites, in the structure's order.", "The formation energy is relative to Mn's fitted energy, Ti's fitted energy, V's fitted energy, black P (measured enthalpies usually start from red P or else from white P, which lies higher) and O₂'s fitted energy.", "Our list of phases has no other structure of this formula, so none was compared.", "The relaxed crystal is itself among the listed phases, one from the Materials Project.", "In our tests on oxides, the gap in r²SCAN with a U missed measured ones by 0.5 eV on average, and was about as often too wide as too narrow.", "r²SCAN+U can choose the wrong magnetic order, or give one to a crystal that really has none."], "caution": "Some of these results are doubtful; see the notes after them.", "values": {"formation_energy_eV_per_atom": -2.691, "energy_above_hull_meV_per_atom": 28, "band_gap_eV": 0.83, "gap_is_direct": false, "least_direct_gap_eV": 0.85, "density_g_per_cm3": 3.26, "volume_Å3_per_atom": 12.29, "magnetic_order": "ferrimagnetic", "kind_of_order_is_decided_in_this_method": false, "net_moment_μB_per_formula_unit": 1.0, "dimensions_of_bonding": 3, "is_polar": true, "nearest_neighbours_Å": {"P–O": 1.48, "Ti–O": 1.86, "Mn–O": 2.04, "V–O": 2.15}, "neighbours": {"Mn": "6 O (3 at 2.04 and 3 at 2.22 Å) [MnO₆ octahedron, angles 78 to 103°]", "Ti1 and Ti3": "6 O at 1.88 to 2.07 Å [TiO₆ octahedron, uneven bonds, angles 77 to 97°]", "Ti2": "6 O (3 at 1.86 and 3 at 2.01 Å) [TiO₆ octahedron, angles 80 to 97°]", "V1": "6 O (3 at 2.19 and 3 at 2.22 Å)", "V2": "6 O (3 at 2.15 and 3 at 2.16 Å) [VO₆ octahedron, angles 73 to 104°]", "P1 and P2": "4 O at 1.48 to 1.56 Å", "O1, O2 and O7": "1 P at 1.53 to 1.55 Å and 1 Ti at 1.86 to 1.90 Å (P–O–Ti 153 to 158°)", "O3, O4 and O8": "1 P at 1.55 to 1.56 Å, 1 Ti at 2.01 to 2.07 Å and 1 V at 2.16 to 2.22 Å", "O5": "1 P at 1.48 Å and 1 Mn at 2.04 Å (P–O–Mn 145°)", "O6": "1 P at 1.51 Å, 1 V at 2.15 Å and 1 Mn at 2.22 Å"}, "shortest_distances_of_other_pairs_Å": {"Mn–V": 2.95, "Ti–V": 2.97}, "lowest_mixture_of_other_formulas": [{"formula": "Mn2Ti3V(PO4)6", "space_group": "R3", "share_of_atoms": 0.5, "formation_energy_eV_per_atom": -2.712, "structure_is_from": "the Materials Project"}, {"formula": "TiPO4", "space_group": "Cmcm", "share_of_atoms": 0.25, "formation_energy_eV_per_atom": -2.883, "structure_is_from": "the Materials Project"}, {"formula": "VPO4", "space_group": "Cmcm", "share_of_atoms": 0.25, "formation_energy_eV_per_atom": -2.574, "structure_is_from": "the Materials Project"}], "energy_above_that_mixture_meV_per_atom": 28}, "structure": {"cell": {"a": 8.615, "c": 20.66}, "sites": [["Mn", "3a", 0, 0, -0.0012], ["Ti", "3a", 0, 0, 0.2091], ["Ti", "3a", 0, 0, 0.5015], ["Ti", "3a", 0, 0, 0.7125], ["V", "3a", 0, 0, 0.357], ["V", "3a", 0, 0, 0.8561], ["P", "9b", 0.0355, 0.3679, 0.7703], ["P", "9b", 0.0438, 0.6725, 0.2717], ["O", "9b", 0.0028, 0.1892, 0.163], ["O", "9b", -0.001, 0.8083, 0.6666], ["O", "9b", 0.0206, 0.1819, 0.78], ["O", "9b", 0.0181, 0.8375, 0.279], ["O", "9b", 0.1185, 0.4544, 0.7079], ["O", "9b", 0.1624, 0.6963, 0.5918], ["O", "9b", 0.1687, 0.7034, 0.2143], ["O", "9b", 0.1608, 0.4928, 0.1032]], "relaxed_in": "r²SCAN+U (U = 1.7 eV on Mn, 1.4 eV on Ti and 1 eV on V)", "before_relaxation": {"source": "a calculated one from the Materials Project", "space_group": "R3", "cell": {"a": 8.706, "c": 20.901}, "sites": [["Mn", "3a", 0, 0, 0], ["Ti", "3a", 0, 0, 0.2094], ["Ti", "3a", 0, 0, 0.5011], ["Ti", "3a", 0, 0, 0.712], ["V", "3a", 0, 0, 0.3568], ["V", "3a", 0, 0, 0.856], ["P", "9b", 0.0362, 0.3688, 0.7712], ["P", "9b", 0.0418, 0.6701, 0.2716], ["O", "9b", 0.0017, 0.1894, 0.1644], ["O", "9b", 0.0029, 0.8116, 0.6658], ["O", "9b", 0.0154, 0.1804, 0.7803], ["O", "9b", 0.023, 0.8386, 0.279], ["O", "9b", 0.1238, 0.4542, 0.7098], ["O", "9b", 0.1602, 0.6883, 0.5933], ["O", "9b", 0.1599, 0.6905, 0.2132], ["O", "9b", 0.1647, 0.4891, 0.1027]]}}, "notes_on_the_results": {"notes": ["Through its 6 O, Mn shares a face with 1 V, and corners with 6 P. Through its 6 O, each Ti shares a face with 1 V, and corners with 6 P. Through its 6 O, V1 shares faces with 2 Ti, and corners with 6 P. Through its 6 O, V2 shares faces with 1 Mn and 1 Ti, and corners with 6 P. Through its 4 O, each P shares corners with 1 Mn, 3 Ti and 2 V.", "The magnetic order is undecided, since the lowest states are too close to rank with confidence.", "The gap depends on the order: in r²SCAN+U and on the same k-points, another state, with opposed spins and no net moment, has a gap that is 0.05 eV wider.", "Occupations of the d shells' natural orbitals, out of 1 for each spin, with U = 1.7 eV on Mn and 1.4 eV on Ti and 1 eV on V: Mn, majority 1.00 × 2, 0.99 × 3 and minority 0.08 × 2, 0.03 × 3; Ti1, majority 0.27 × 2, 0.18 × 2, 0.16 and minority 0.26 × 2, 0.17 × 2, 0.15; Ti2, majority 0.27 × 2, 0.18 × 2, 0.16 and minority 0.27 × 2, 0.17 × 2, 0.15; Ti3, majority 0.27 × 2, 0.18 × 3 and minority 0.26 × 2, 0.16 × 2, 0.13. Other sites are left out.", "The band gap is indirect, from the zone-boundary point k = (0, 0.5, 1) to Γ. Both edges of the gap belong to the majority spin. The least direct gap within one spin lies at Γ. Here k is in the reciprocal axes of the conventional cell."]}, "run_times": {"relaxation_and_ground_state": ["The learned potential PET-OMat, first guess at the structure, which DFT may not use (36 atoms): 14 s on 4 vCPUs (Intel Xeon).", "r²SCAN+U single point, 22 runs (spin-polarised): from 16 s (36 atoms, 50 k-points, light settings) to 1.9 min (72 atoms, 32 k-points, light settings) on 16 vCPUs (AMD EPYC), summing to 19 min.", "r²SCAN+U relaxation, 3 runs (spin-polarised): from 48 s (36 atoms, 50 k-points, 8 steps) to 1.7 min (72 atoms, 25 k-points, 6 steps) on 16 vCPUs (AMD EPYC), summing to 3.4 min.", "r²SCAN+U single point with band energies, 3 runs (36 atoms, 98 k-points, spin-polarised): from 46 s (bands at 19 k-points) to 1.8 min (bands at 72 k-points) on 16 vCPUs (AMD EPYC), summing to 3.4 min.", "Together these used 6.9 vCPU-hours."]}}